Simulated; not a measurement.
{"formula": "C8H8BrNO2", "space_group": "P2_1", "property": "relaxed structure and formation energy", "method": {"name": "r²SCAN+rVV10", "program": "dft", "known_error": "On molecular and organic crystals with hydrogen in our tests, none with a Hubbard U, it put 14 formation energies 0.1 eV per atom below their measured enthalpies, and made volumes 5% too small, on average. Its competing phases and elements may have used any of our builds. Put on one zero, their energies agreed within 0.13 meV per atom in nine of ten, but about one magnetic run in fifty ended in another state."}, "notes": ["The hull is built from a list of measured and predicted phases of these elements, in the same method. Most of those were relaxed by a learned potential and then loosely by DFT, which in a few left the potential's cell as it was.", "The formation energy leaves out zero-point energy, which matters with so much hydrogen, and in our tests those of compounds rich in N–H bonds lay 0.06 to 0.19 eV per atom below their measured enthalpies.", "The cohesive energy is relative to free atoms, and not to free molecules.", "An organic compound can lie far above the hull and still keep, since its bonds change only over high barriers.", "The groups are judged by their atoms' distances, and leave out bonds to metals.", "A label such as C1 counts that element's sites, in the structure's order.", "The formation energy is relative to graphite, H₂ molecules, O₂ molecules, N₂ molecules and solid Br₂.", "Our list of phases has no other structure of this formula, so none was compared.", "In a crystal of molecules, the gap in r²SCAN+rVV10 was typically 35 to 45% narrower than by G₀W₀ in our tests."], "structure": {"cell": {"a": 3.81, "b": 9.114, "c": 11.764, "beta": 98.05}, "sites": [["C", "2a", 0.0077, 0, 0.205], ["C", "2a", 0.05, 0.082, 0.3062], ["C", "2a", 0.104, 0.0595, 0.1064], ["C", "2a", 0.1771, 0.2231, 0.3074], ["C", "2a", 0.2446, 0.2024, 0.1044], ["C", "2a", 0.2738, 0.286, 0.2072], ["C", "2a", 0.4077, 0.4364, 0.2101], ["C", "2a", 0.4998, 0.1562, 0.6853], ["H", "2a", 0.0662, -0.0033, 0.0275], ["H", "2a", 0.1025, 0.3904, 0.7969], ["H", "2a", 0.2085, 0.2867, 0.3857], ["H", "2a", 0.2139, 0.1574, 0.685], ["H", "2a", 0.3755, 0.1788, 0.9447], ["H", "2a", 0.3704, 0.7207, 0.2426], ["H", "2a", 0.4824, 0.3466, 0.0094], ["H", "2a", 0.4349, 0.6987, 0.3954], ["O", "2a", 0.3711, 0.508, 0.3073], ["O", "2a", 0.4597, 0.9954, 0.8675], ["N", "2a", 0.3318, 0.2551, 0.0038], ["Br", "2a", 0.0702, 0.4975, 0.5569]], "relaxed_in": "r²SCAN+rVV10", "before_relaxation": {"source": "a measured one from the Crystallography Open Database", "space_group": "P2_1", "cell": {"a": 3.985, "b": 9.108, "c": 12.141, "beta": 95.24}, "sites": [["C", "2a", 0.001, 0, 0.2039], ["C", "2a", 0.0324, 0.0799, 0.3015], ["C", "2a", 0.1032, 0.0587, 0.1099], ["C", "2a", 0.1578, 0.2191, 0.3028], ["C", "2a", 0.2409, 0.2001, 0.1081], ["C", "2a", 0.2657, 0.2813, 0.2064], ["C", "2a", 0.4012, 0.431, 0.2103], ["C", "2a", 0.4863, 0.1438, 0.6821], ["H", "2a", 0.0813, 0.0038, 0.045], ["H", "2a", 0.0902, 0.4059, 0.7971], ["H", "2a", 0.1719, 0.2733, 0.368], ["H", "2a", 0.2521, 0.1427, 0.6948], ["H", "2a", 0.353, 0.1923, 0.9575], ["H", "2a", 0.3928, 0.7065, 0.2645], ["H", "2a", 0.461, 0.3283, 0.016], ["H", "2a", 0.4895, 0.6801, 0.391], ["O", "2a", 0.38, 0.4973, 0.3074], ["O", "2a", 0.4756, 0.9923, 0.865], ["N", "2a", 0.3382, 0.2534, 0.0101], ["Br", "2a", 0.1035, 0.4952, 0.5672]]}}, "values": {"formation_energy_eV_per_atom": -0.242, "energy_above_hull_meV_per_atom": 258, "cohesive_energy_eV_per_atom": 4.86, "band_gap_eV": 2.6, "gap_is_direct": false, "least_direct_gap_eV": 2.81, "density_g_per_cm3": 1.89, "volume_Å3_per_atom": 10.11, "magnetic_order": "none", "covalent_groups_of_non_metals_per_formula_unit": {"C8H8BrNO2": 1}, "dimensions_of_bonding": 0, "is_polar": true, "nearest_neighbours_Å": {"H–N": 1.01, "C–H": 1.08, "C–O": 1.23, "C–N": 1.36, "C–C": 1.37, "C–Br": 1.9}, "neighbours": {"C1, C3 and C4": "1 H at 1.08 Å and 2 C at 1.37 to 1.41 Å (C–C–C 120 to 122°)", "C2": "2 C at 1.37 and 1.39 Å (121° apart) and 1 Br at 1.90 Å", "C5": "1 N at 1.36 Å and 2 C at 1.41 and 1.42 Å", "C6": "3 C (1 at 1.41, 1 at 1.42 and 1 at 1.46 Å)", "C7": "2 O at 1.23 and 1.34 Å and 1 C at 1.46 Å", "C8": "3 H at 1.09 Å and 1 O at 1.44 Å", "H1, H2, H3, H4, H6 and H8": "1 C at 1.08 to 1.09 Å", "H5 and H7": "1 N at 1.01 Å, facing 1 O at 1.95 to 1.97 Å (N–H···O 128 to 164°)", "O1": "2 C at 1.34 and 1.44 Å (116° apart)", "O2": "1 C at 1.23 Å", "N": "2 H at 1.01 Å (118° apart) and 1 C at 1.36 Å", "Br": "1 C at 1.90 Å"}, "lowest_mixture_of_other_formulas": [{"formula": "C", "share_of_atoms": 0.4}, {"formula": "H2O", "space_group": "R-3", "share_of_atoms": 0.3, "formation_energy_eV_per_atom": -1.067, "structure_is_from": "the Materials Project"}, {"formula": "NH4Br", "space_group": "P-43m", "share_of_atoms": 0.3, "formation_energy_eV_per_atom": -0.6, "structure_is_from": "the Materials Project"}], "energy_above_that_mixture_meV_per_atom": 258}, "measured": ["Measured at an unlisted temperature: a = 3.985 Å, b = 9.108 Å, c = 12.141 Å and β = 95.24° (Khan et al., Acta Crystallographica E, 2011; COD 2231117). The relaxed volume is 7.8% smaller. In the measured cell, the relaxed fractional coordinates put every atom but H within 0.18 Å of its measured place, and every H within 0.29 Å. A measured place of H is often rough, above all where it was found with X-rays, which hardly see H and put it too near the atom that it is bonded to.", "Measured: volume 10.97 Å³/atom (296 K, diffraction)."], "notes_on_the_results": {"notes": ["DFT reaches this structure both by itself and after a learned potential has taken the relaxation's first steps. No distortion of lower symmetry was looked for, except any that an order of spins or orbitals brings, so the crystal may be unstable against one.", "Its volume ends 8% smaller than in the measured structure from which it began. The calculation leaves out thermal and zero-point expansion.", "The strongest bonds, judged by their lengths, form separate C₈H₈O₂NBr groups, and the shortest contact between those is H–O at 1.95 Å. Between atoms other than H it is O–N at 2.94 Å.", "No moments survive from a start with parallel spins.", "The band gap is indirect, from the zone-boundary point k = (0.5, 0, 0) to a point near k = (0, 0.33, 0). The least direct gap lies at Γ. Here k is in the reciprocal axes of the conventional cell."]}, "run_times": {"relaxation_and_ground_state": ["The learned potential PET-MAD, first guess at the structure, which DFT may not use (40 atoms): 19 s on 4 vCPUs (Intel Xeon).", "r²SCAN+rVV10 single point, 2 runs (40 atoms, 24 k-points, spin-polarised): 12 to 13 s each on 16 vCPUs (AMD EPYC).", "r²SCAN+rVV10 relaxation, 5 runs (40 atoms): from 10 s (24 k-points, 2 steps) to 31 s (24 k-points, 13 steps) on 16 vCPUs (AMD EPYC), summing to 95 s.", "r²SCAN+rVV10 single point with band energies, 2 runs (40 atoms, 24 k-points): 11 s (bands at 25 k-points) and 25 s (bands at 88 k-points) on 16 vCPUs (AMD EPYC).", "Together these used 43 vCPU-minutes."]}}